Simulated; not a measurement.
{"formula": "RbCaSb", "space_group": "P4/nmm", "property": "relaxed structure and formation energy", "method": {"name": "r²SCAN+rVV10", "program": "dft", "known_error": "On compounds with a large volume per atom in our tests, it missed measured formation enthalpies by 0.06 eV per atom and volumes by 1.7% on average. Its competing phases and elements may have used one too. Put on one zero, their energies agreed within 0.13 meV per atom in nine of ten, but about one magnetic run in fifty ended in another state."}, "notes": ["A learned potential took the relaxation's first steps, and DFT finished it. No distortion of lower symmetry was looked for, except any that an order of spins or orbitals brings, so the crystal may be unstable against one.", "The values with spin–orbit coupling rest on a further run, with no atom moved. All the others leave it out.", "The hull is built from a list of measured and predicted phases of these elements, in the same method. Most of those were relaxed by a learned potential and then loosely by DFT, which in a few left the potential's cell as it was.", "The formation energy is relative to bcc Rb, fcc Ca and rhombohedral Sb.", "Our list of phases has no other structure of this formula, so none was compared.", "The gap in r²SCAN+rVV10 is typically 20 to 30% too narrow, by our tests."], "values": {"formation_energy_eV_per_atom": -0.991, "energy_above_hull_meV_per_atom": 0, "cohesive_energy_eV_per_atom": 2.94, "band_gap_eV": 2.07, "gap_is_direct": false, "least_direct_gap_eV": 2.19, "density_g_per_cm3": 3.4, "volume_Å3_per_atom": 40.29, "magnetic_order": "none", "formation_energy_with_spin_orbit_eV_per_atom": -0.991, "band_gap_with_spin_orbit_eV": 2.02, "least_direct_gap_with_spin_orbit_eV": 2.1, "dimensions_of_bonding": 3, "is_polar": false, "nearest_neighbours_Å": {"Ca–Sb": 3.15, "Rb–Sb": 3.69}, "neighbours": {"Rb": "5 Sb (1 at 3.69 and 4 at 4.04 Å), 4 Ca at 4.08 Å and 4 Rb at 4.42 Å [1 more Sb at 4.74 Å]", "Ca": "4 Sb at 3.15 Å, 4 Ca at 3.79 Å and 4 Rb at 4.08 Å", "Sb": "4 Ca at 3.15 Å and 5 Rb (1 at 3.69 and 4 at 4.04 Å) [1 more Rb at 4.74 Å]"}, "lowest_mixture_of_other_formulas": [{"formula": "Rb3Sb", "space_group": "Fm-3m", "share_of_atoms": 0.444, "formation_energy_eV_per_atom": -0.517, "structure_is_from": "the Materials Project"}, {"formula": "Ca16Sb11", "space_group": "P-42_1m", "share_of_atoms": 0.429, "formation_energy_eV_per_atom": -1.224, "structure_is_from": "Alexandria"}, {"formula": "Ca5Sb3", "space_group": "Pnma", "share_of_atoms": 0.127, "formation_energy_eV_per_atom": -1.196, "structure_is_from": "the Materials Project"}], "energy_above_that_mixture_meV_per_atom": -85}, "structure": {"origin_choice": 2, "cell": {"a": 5.354, "c": 8.433}, "sites": [["Rb", "2c", 0.25, 0.25, 0.365], ["Ca", "2a", 0.75, 0.25, 0], ["Sb", "2c", 0.25, 0.25, 0.803]], "relaxed_in": "r²SCAN+rVV10", "before_relaxation": {"source": "a calculated one from the Materials Project", "space_group": "P4/nmm", "origin_choice": 2, "cell": {"a": 5.389, "c": 8.528}, "sites": [["Rb", "2c", 0.25, 0.25, 0.3659], ["Ca", "2a", 0.75, 0.25, 0], ["Sb", "2c", 0.25, 0.25, 0.8041]]}}, "notes_on_the_results": {"notes": ["The relaxed crystal is itself among the listed phases, one from the Materials Project, and the Materials Project or the COD lists a sample in its space group.", "No moments survive from a start with parallel spins.", "The band gap is indirect, from a point near k = (0.26, 0.26, 0.5) to M. The least direct gap lies at a point near k = (0.39, 0.39, 0). Here k is in the reciprocal axes of the conventional cell."]}, "run_times": {"relaxation_and_ground_state": ["r²SCAN+rVV10 single point, 2 runs (6 atoms, 36 k-points): 6 s and 12 s (spin-polarised) on 4 vCPUs (AMD EPYC).", "r²SCAN+rVV10 relaxation, 2 runs (6 atoms): 9 s (150 k-points, 2 steps) and 10 s (36 k-points, 6 steps) on 4 vCPUs (AMD EPYC).", "r²SCAN+rVV10 single point with band energies, 3 runs (6 atoms, 36 k-points): from 5 s (bands at 20 k-points) to 7 s (bands at 46 k-points) on 4 vCPUs (AMD EPYC), summing to 17 s.", "r²SCAN+rVV10+SOC single point with band energies (6 atoms, 36 k-points, bands at 13 k-points): 6 s on 16 vCPUs (AMD EPYC).", "Together these used 5.2 vCPU-minutes."]}}